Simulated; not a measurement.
{"formula": "BaCrPu2N4", "space_group": "Cmcm", "property": "magnetic ground state among collinear orders", "method": {"name": "r²SCAN", "program": "dft", "known_error": "On compounds of Ce, Yb and the actinides in our tests, it told rightly whether a magnet has a net moment or is an antiferromagnet in 29 of 41, and gave moments to 30 of 43 that have no magnetic order."}, "notes": ["The moments are spins alone, and a site's is that within a sphere whose radius is about 0.4 of its atom's shortest bond.", "A label such as N1 counts that element's sites, in the structure's order.", "The values with spin–orbit coupling rest on a further run, with no atom moved and the spins started along c. All the others leave it out. A small change in an actinide's spin doesn't show that the coupling matters little.", "The polarisation is averaged over about 0.1 eV.", "Moments that are too large can reverse the polarisation's sign, as they do in iron.", "A partly filled 5f shell has several states in r²SCAN, and a calculation can end in one that is up to 0.1 eV per atom above the lowest, with another gap and another ranking of the magnetic orders. In our tests, r²SCAN's volumes for metals with moments on plutonium ran from 6% too small to 10% too large.", "The moments on plutonium are the spins alone, without the orbital moment, which opposes the spin and is usually as large or larger. The real moments on plutonium, and their order, may be quite different, and in many such metals they vanish. With five 5f electrons plutonium's real moment is about 1 μB at most, and with six it is zero, so a larger spin here doesn't mean a larger real moment.", "The fillings of the 5f orbitals in these states weren't compared, so some of the difference between them may not be a coupling of the spins.", "In our tests r²SCAN made most magnetic metals' net moments too large, a few by over half. A weak moment can be several times too large, and even a large one may not be real."], "caution": "Some of these results are doubtful; see the notes after them.", "structure": {"cell": {"a": 3.539, "b": 12.188, "c": 11.775}, "sites": [["Ba", "4c", 0, 0.0894, 0.25], ["Cr", "4c", 0, 0.8212, 0.25], ["Pu", "8f", 0, 0.3693, 0.0444], ["N", "4a", 0, 0, 0], ["N", "4c", 0, 0.3955, 0.25], ["N", "8f", 0, 0.253, 0.6123]], "relaxed_in": "r²SCAN", "starting_structure": "a calculated one from the Alexandria database"}, "values": {"magnetic_order": "ferromagnetic", "kind_of_order_is_decided_in_this_method": true, "net_moment_μB_per_formula_unit": 12.0, "magnetisation_T": 1.1, "site_moments_μB": {"Ba": 0.07, "Cr": 1.98, "Pu": 4.1, "N1": -0.25, "N2": -0.19, "N3": -0.19}, "spin_polarisation_at_fermi_level_percent": 97, "with_spin_orbit": {"sizes_of_spin_moments_μB": {"Cr": 1.98, "Pu": 3.89, "N": 0.19}, "net_spin_moment_μB_per_formula_unit": 11.65}, "without_it_on_the_same_k_points": {"sizes_of_spin_moments_μB": {"Cr": 1.98, "Pu": 4.1, "N": 0.21}, "net_spin_moment_μB_per_formula_unit": 12.0}, "list_of_orders": [{"order": "parallel spins", "energy_meV_per_magnetic_atom": 0}, {"order": "spins opposed in none of the Cr–Pu pairs at 3.06 Å, none of the Pu–Pu pairs at 3.35 Å, all at 3.56 Å, all of the Cr–Pu pairs at 4.17 Å and none of the Pu–Pu pairs at 4.87 Å", "energy_meV_per_magnetic_atom": 35}, {"order": "spins opposed in none of the Cr–Pu pairs at 3.06 Å, all of the Pu–Pu pairs at 3.35 Å, none at 3.56 Å, none of the Cr–Pu pairs at 4.17 Å and all of the Pu–Pu pairs at 4.87 Å", "energy_meV_per_magnetic_atom": 39}, {"order": "Cr opposed to Pu (spins opposed in all of the Cr–Pu pairs at 3.06 Å, none of the Pu–Pu pairs at 3.35 Å, none at 3.56 Å, all of the Cr–Pu pairs at 4.17 Å and none of the Pu–Pu pairs at 4.87 Å) (1.4 μB on Cr)", "energy_meV_per_magnetic_atom": 163}]}, "ground_state": {"method": "r²SCAN", "program": "dft", "energy_above_hull_meV_per_atom": 44}, "notes_on_the_results": {"notes": ["By their coarse meshes of k-points, the list's energies can be several meV off.", "The pairs that N bridges at over 140° are Cr–N–Pu at 4.17 Å (172°); and Pu–N–Pu at 4.84 Å (165°) and 4.87 Å (180°).", "This is the lowest state found from 18 collinear starts. The list's distances and energies, per Cr or Pu atom, are from rougher runs with fewer k-points, on the structure relaxed from parallel spins. With the two compared states relaxed and with the full k-points, the best other state lies 21 meV per Cr or Pu atom higher. The list leaves out further states, from +59 up.", "The minority spin has a gap of 1.86 eV, with the Fermi level within 0.05 eV of its upper edge. DFT can miss strong correlation in the 5f bands of plutonium, so the real states at the Fermi level may be quite different.", "Without a U, r²SCAN may turn an insulating nitride with moments into a metal: in our tests HSE06 opened a gap of over 0.3 eV in 12 of 40 such metals.", "Spin–orbit coupling takes the ground state's density of states at the Fermi level from 0.39 to 0.51 per eV per atom."]}}